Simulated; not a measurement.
{"material": "amorphous SiO₂/largely crystalline HfO₂ with an oxide layer of 75% Tb and 25% Ca", "family": "dipole layers between amorphous silica and largely crystalline hafnia", "design": {"dopant": "Tb", "codopant": "Ca", "share": 25}, "added_cations_1e14_per_cm2": {"Ca": 1.81, "Tb": 5.44}, "method": "Learned potentials made this structure. NEP89 quenched the two films, and PET-MAD relaxed them, and then, with every mass set to 25 u, melted the middle of the stack at 5000 K, held it at 3200 K for 4.5 ps, cooled it to 1400 K in 9 ps and then to 100 K, and relaxed it. r²SCAN in our DFT code at 500 eV (PAW, Γ point, dipole correction) then relaxed it for up to 12 steps, towards 0.12 eV/Å. Atoms tagged 0 stayed where the potentials put them, and those tagged 2 moved as one body. The undoped stacks' and crystalline oxides' values were calculated beforehand in our DFT code, with the same PAW files. A threshold shift is the vacuum step of a blank, which is the same stack with a layer of HfO₂, less this stack's. The learned potential is poor for open 4f shells, so it melted Y in place of Tb, and only the DFT relaxation tells the two apart. There Tb is trivalent, with its 4f electrons held in the core, so their levels are left out of the gap.", "check_against_measurements": "This method missed its check: for six elements, differences between mean shifts were 0.32 V off, where 0.25 was allowed and predicting no change gives 0.44. That supports a large change's direction, and not its size. The other quantities are unchecked. No measured shift was compared for Ca. No measured shift was compared for Tb.", "limits": "There is no silicon channel, gate metal or fixed charge, and the layer was put at the interface by hand. The potentials have no explicit long-range electrostatics. PET-MAD's energies favour large dipoles more than r²SCAN's do, so it probably exaggerates differences between layers. The slab's free faces can set its gap. The melt's height is fixed by an assumed volume for each oxide, which the added thickness mostly repeats.", "note": "This is one small glass. Its step scatters from glass to glass by 0.6 to 1.2 V, depending on the layer, so only the mean of many is a prediction. A state's shares are as our DFT code divides it among the atoms, and another division would give other shares.", "caution": "Some of these results are doubtful; see the notes after them.", "zero_of_the_shifts": "The blank only adds HfO₂ to HfO₂, which should shift nothing, yet its vacuum step lies 0.26 ± 0.05 V from that of the stack with no layer, for an unknown cause. So the zero of these shifts is unsure by about that much, and those from the blank were mostly more negative than the measured ones.", "threshold_shift_of_all_cells_V": {"mean": -0.544, "standard_error": 0.074, "cells": 127, "mean_from_the_stack_with_no_layer": -0.282}, "r2SCAN": {"vacuum_step_hafnia_less_silica_eV": -1.091, "slab_gap_eV": 4.301, "highest_filled_state_shares": {"O": 0.96, "Si": 0.03, "Hf": 0.0, "Tb": 0.0, "Ca": 0.01}, "lowest_empty_state_shares": {"O": 0.41, "Si": 0.0, "Hf": 0.58, "Tb": 0.0, "Ca": 0.0}, "threshold_shift_V": -0.913, "largest_force_left_eV_per_angstrom": 0.099, "dopants": {"Ca": {"effective_coordination_number": 5.98, "oxygen_bond_angstrom": 2.434, "share_of_its_oxygens_on_Si": 1.0, "share_of_its_oxygens_on_Hf": 0.09}, "Tb": {"effective_coordination_number": 5.82, "oxygen_bond_angstrom": 2.289, "share_of_its_oxygens_on_Si": 0.59, "share_of_its_oxygens_on_Hf": 0.62}}, "Si_O_Si_bridges": 36, "oxygens_on_one_Si": 24, "O_O_bonds": 0}, "structure_from_the_learned_potentials": {"cell_angstrom": [10.5, 10.5, 30.0], "elements": "O O Si O Si Si Si O O O O Si O O O O O O O Si O Si O Si O Si Si O O Si O Si O O O O O Si O O Si O Si Si O O Si O O O O Si Si O O O Si O Si O O O O O O O O Si O Si Si O Hf O O Hf O Hf O O Hf O Hf O O O O O Hf Hf O O Hf O O O O Hf O O Hf O O O O O O O Hf Hf O O O O Hf O Hf O Hf Hf O O Hf Hf Hf O O Hf O O Hf O Hf O O O O Hf O Hf O O O O Tb O O Ca O Tb O Tb O Tb O Tb O Tb O O O O Ca", "tags": "0111000110110110100101010110110110111100010001011111101100011000100111012211111112222121122112112121121111221221212222211222112122222111221121211111111111111111111", "positions_angstrom": [[1.367, 3.552, 9.472], [9.002, 6.247, 12.008], [6.913, 4.798, 10.026], [4.31, 9.57, 14.544], [2.68, 0.043, 7.677], [1.785, 3.06, 7.976], [7.221, 2.867, 6.361], [7.995, 2.259, 13.19], [9.006, 9.979, 11.434], [1.906, 1.447, 7.909], [6.593, 8.994, 11.916], [4.282, 5.404, 15.182], [5.672, 4.278, 9.064], [0.84, 0.304, 11.985], [4.888, 5.521, 13.579], [3.459, 10.0, 9.023], [0.907, 4.707, 17.264], [0.466, 3.497, 7.051], [2.461, 7.602, 9.003], [1.923, 1.478, 12.364], [6.526, 1.433, 5.96], [1.47, 1.133, 15.419], [8.234, 2.994, 7.713], [7.437, 10.02, 11.02], [9.153, 5.465, 6.983], [4.855, 4.671, 12.15], [9.992, 7.783, 17.056], [6.089, 9.77, 7.194], [6.651, 0.966, 11.349], [6.962, 2.468, 11.983], [8.081, 5.749, 9.301], [0.084, 9.546, 11.298], [1.298, 2.986, 11.981], [5.876, 3.805, 6.574], [5.522, 3.186, 12.355], [0.392, 8.144, 12.054], [6.006, 5.52, 11.253], [1.815, 4.189, 10.949], [10.291, 7.312, 8.296], [7.688, 7.738, 7.771], [4.943, 3.433, 7.884], [7.797, 5.254, 14.43], [8.811, 6.591, 8.104], [9.366, 3.856, 6.831], [3.839, 0.305, 6.529], [3.78, 8.498, 11.148], [5.399, 0.698, 6.926], [3.397, 4.526, 11.372], [0.592, 5.934, 13.507], [9.518, 6.662, 15.913], [3.562, 6.909, 15.596], [0.076, 6.536, 12.12], [8.812, 5.213, 15.632], [5.242, 8.067, 8.984], [7.615, 3.53, 10.846], [2.979, 3.68, 18.674], [3.756, 8.474, 9.555], [8.5, 3.417, 5.441], [6.584, 8.789, 8.361], [6.902, 9.003, 14.94], [0.904, 5.533, 11.049], [1.533, 9.385, 7.38], [3.312, 3.668, 7.674], [7.314, 9.8, 9.41], [3.059, 1.217, 18.671], [0.505, 9.265, 9.773], [5.182, 1.82, 8.116], [3.086, 2.459, 17.549], [2.081, 1.463, 13.993], [5.631, 9.868, 15.468], [1.046, 8.33, 8.559], [1.764, 2.311, 16.592], [8.351, 9.507, 23.024], [4.853, 0.443, 24.552], [8.27, 3.987, 20.894], [1.394, 0.002, 19.307], [2.976, 6.386, 18.739], [3.06, 8.67, 16.512], [8.372, 9.198, 20.886], [10.305, 9.347, 19.004], [10.101, 2.552, 20.468], [10.099, 5.375, 22.743], [1.347, 4.256, 23.028], [3.101, 0.119, 22.74], [3.1, 5.367, 22.734], [0.034, 1.473, 18.611], [10.101, 0.124, 22.732], [4.843, 6.767, 20.524], [1.376, 5.21, 19.116], [6.601, 6.843, 24.125], [1.349, 0.441, 24.553], [2.013, 10.278, 16.077], [4.964, 10.37, 19.056], [1.347, 2.884, 24.503], [6.744, 6.498, 18.786], [9.975, 3.953, 19.025], [4.846, 2.885, 24.506], [8.256, 5.236, 19.173], [3.099, 2.841, 22.546], [4.728, 9.254, 20.781], [6.584, 2.532, 20.398], [8.348, 5.695, 24.559], [3.013, 4.453, 15.06], [1.442, 3.988, 20.812], [1.471, 9.247, 20.91], [4.423, 2.371, 16.784], [10.1, 8.098, 22.546], [6.6, 8.096, 22.542], [6.651, 7.822, 20.4], [10.101, 6.845, 24.131], [4.85, 5.694, 24.548], [6.606, 9.22, 18.966], [10.101, 2.848, 22.545], [8.398, 1.488, 20.395], [3.101, 6.84, 24.121], [3.1, 8.093, 22.538], [10.102, 1.592, 24.126], [6.602, 0.124, 22.735], [6.601, 1.59, 24.13], [3.183, 2.573, 20.534], [6.372, 1.291, 18.647], [8.352, 0.442, 24.552], [1.35, 9.507, 23.024], [3.101, 1.59, 24.131], [10.014, 7.943, 20.444], [4.782, 3.926, 20.811], [8.35, 8.137, 24.498], [3.09, 7.77, 20.371], [4.85, 8.135, 24.496], [8.352, 2.883, 24.5], [4.85, 4.252, 23.028], [6.601, 5.371, 22.736], [8.351, 4.259, 23.03], [8.432, 1.736, 16.932], [4.814, 1.369, 20.591], [8.426, 6.651, 20.658], [1.353, 8.135, 24.497], [4.852, 9.506, 23.024], [2.987, 9.119, 18.675], [10.124, 2.957, 17.024], [1.352, 5.694, 24.554], [1.403, 1.421, 20.753], [6.595, 2.845, 22.549], [1.201, 6.736, 20.495], [6.482, 2.84, 16.769], [8.374, 4.504, 17.05], [9.167, 9.16, 16.746], [7.135, 7.009, 13.123], [9.989, 4.093, 15.229], [4.587, 10.0, 12.353], [6.31, 0.867, 15.503], [8.401, 0.05, 18.683], [3.342, 1.141, 11.763], [1.382, 5.771, 15.436], [1.127, 7.801, 16.726], [8.418, 0.252, 15.181], [5.324, 5.003, 16.36], [4.912, 5.32, 18.803], [10.382, 1.314, 15.424], [6.655, 3.851, 18.862], [9.785, 6.867, 18.474], [4.886, 9.588, 16.96], [9.394, 4.069, 12.971]]}, "structure_after_r2SCAN": {"cell_angstrom": [10.5, 10.5, 30.0], "elements": "O O Si O Si Si Si O O O O Si O O O O O O O Si O Si O Si O Si Si O O Si O Si O O O O O Si O O Si O Si Si O O Si O O O O Si Si O O O Si O Si O O O O O O O O Si O Si Si O Hf O O Hf O Hf O O Hf O Hf O O O O O Hf Hf O O Hf O O O O Hf O O Hf O O O O O O O Hf Hf O O O O Hf O Hf O Hf Hf O O Hf Hf Hf O O Hf O O Hf O Hf O O O O Hf O Hf O O O O Tb O O Ca O Tb O Tb O Tb O Tb O Tb O O O O Ca", "tags": "0111000110110110100101010110110110111100010001011111101100011000100111012211111112222121122112112121121111221221212222211222112122222111221121211111111111111111111", "positions_angstrom": [[1.367, 3.552, 9.472], [8.95, 6.424, 11.796], [6.91, 4.828, 9.999], [4.162, 9.478, 14.343], [2.68, 0.043, 7.677], [1.785, 3.06, 7.976], [7.221, 2.867, 6.361], [7.942, 2.221, 13.119], [8.956, 10.013, 11.457], [1.906, 1.447, 7.909], [6.5, 9.11, 11.887], [4.223, 5.391, 14.972], [5.672, 4.278, 9.064], [0.758, 0.434, 11.852], [4.87, 5.597, 13.425], [3.459, 10.0, 9.023], [0.807, 4.645, 16.96], [0.466, 3.497, 7.051], [2.461, 7.602, 9.003], [1.888, 1.581, 12.176], [6.526, 1.433, 5.96], [1.405, 1.105, 15.132], [8.234, 2.994, 7.713], [7.393, 10.077, 10.996], [9.153, 5.465, 6.983], [4.827, 4.724, 12.036], [9.891, 7.773, 16.697], [6.089, 9.77, 7.194], [6.611, 1.042, 11.227], [6.918, 2.504, 11.922], [8.081, 5.749, 9.301], [0.044, 9.61, 11.269], [1.243, 3.112, 11.946], [5.876, 3.805, 6.574], [5.483, 3.232, 12.266], [0.385, 8.24, 12.078], [5.987, 5.574, 11.169], [1.786, 4.292, 10.89], [10.291, 7.312, 8.296], [7.688, 7.738, 7.771], [4.943, 3.433, 7.884], [7.719, 5.188, 14.102], [8.811, 6.591, 8.104], [9.366, 3.856, 6.831], [3.839, 0.305, 6.529], [3.754, 8.521, 11.143], [5.399, 0.698, 6.926], [3.37, 4.601, 11.28], [0.483, 5.869, 13.279], [9.414, 6.635, 15.566], [3.502, 6.86, 15.4], [0.022, 6.629, 11.964], [8.735, 5.173, 15.307], [5.242, 8.067, 8.984], [7.626, 3.582, 10.84], [2.9, 3.612, 18.325], [3.756, 8.474, 9.555], [8.5, 3.417, 5.441], [6.584, 8.789, 8.361], [6.791, 8.895, 14.707], [0.885, 5.654, 10.871], [1.533, 9.385, 7.38], [3.312, 3.668, 7.674], [7.314, 9.8, 9.41], [2.988, 1.155, 18.308], [0.505, 9.265, 9.773], [5.182, 1.82, 8.116], [3.008, 2.402, 17.201], [2.197, 1.394, 13.775], [5.541, 9.785, 15.203], [1.046, 8.33, 8.559], [1.657, 2.3, 16.281], [8.256, 9.402, 22.651], [4.758, 0.338, 24.178], [8.17, 3.894, 20.533], [1.3, -0.077, 18.911], [2.865, 6.322, 18.404], [2.973, 8.655, 16.2], [8.288, 9.115, 20.517], [10.216, 9.276, 18.614], [10.005, 2.456, 20.101], [10.003, 5.27, 22.37], [1.251, 4.151, 22.655], [3.006, 0.014, 22.367], [3.004, 5.262, 22.36], [-0.073, 1.404, 18.231], [10.006, 0.02, 22.359], [4.748, 6.702, 20.176], [1.293, 5.122, 18.806], [6.506, 6.738, 23.752], [1.254, 0.336, 24.18], [1.891, 10.276, 15.88], [4.884, 10.3, 18.725], [1.251, 2.778, 24.129], [6.653, 6.431, 18.444], [9.882, 3.886, 18.69], [4.751, 2.78, 24.133], [8.161, 5.168, 18.82], [3.003, 2.736, 22.173], [4.629, 9.173, 20.431], [6.502, 2.451, 20.028], [8.253, 5.59, 24.186], [2.975, 4.428, 14.769], [1.356, 3.887, 20.463], [1.376, 9.17, 20.524], [4.308, 2.306, 16.379], [10.004, 7.993, 22.172], [6.505, 7.991, 22.168], [6.568, 7.744, 20.039], [10.005, 6.74, 23.757], [4.755, 5.589, 24.174], [6.526, 9.161, 18.629], [10.006, 2.744, 22.172], [8.303, 1.406, 20.004], [3.006, 6.735, 23.748], [3.005, 7.988, 22.164], [10.006, 1.486, 23.753], [6.507, 0.019, 22.361], [6.506, 1.484, 23.757], [3.099, 2.472, 20.174], [6.267, 1.235, 18.257], [8.256, 0.337, 24.179], [1.255, 9.402, 22.65], [3.005, 1.485, 23.757], [9.912, 7.876, 20.066], [4.688, 3.839, 20.442], [8.254, 8.032, 24.125], [2.99, 7.694, 20.014], [4.754, 8.03, 24.122], [8.257, 2.778, 24.127], [4.754, 4.147, 22.654], [6.506, 5.266, 22.363], [8.255, 4.154, 22.657], [8.347, 1.677, 16.524], [4.735, 1.285, 20.247], [8.344, 6.564, 20.311], [1.257, 8.03, 24.123], [4.756, 9.401, 22.651], [2.912, 9.054, 18.329], [10.033, 2.911, 16.684], [1.257, 5.589, 24.181], [1.308, 1.328, 20.367], [6.5, 2.74, 22.176], [1.083, 6.65, 20.146], [6.383, 2.788, 16.404], [8.294, 4.462, 16.716], [9.091, 9.15, 16.343], [7.049, 7.084, 13.005], [9.92, 4.066, 14.914], [4.481, 10.162, 12.232], [6.176, 0.792, 15.09], [8.311, -0.009, 18.256], [3.246, 1.288, 11.43], [1.329, 5.744, 15.193], [1.029, 7.78, 16.375], [8.33, 0.261, 14.739], [5.261, 4.947, 16.123], [4.816, 5.24, 18.484], [10.33, 1.297, 15.003], [6.584, 3.775, 18.502], [9.644, 6.854, 18.101], [4.815, 9.544, 16.685], [9.367, 4.092, 12.687]]}, "notes_on_the_results": {"known_limit": "Where our DFT code holds a lanthanide's 4f shell in the core, it uses pslibrary's PAW files with an added f projector. That projector was set by agreement with VASP, so a repeat in VASP isn't wholly independent. "}, "run_times": ["melt and quench of 2 cells with the learned potential PET-MAD, 64 runs (163 atoms): 2,043 to 5,479 s each on 4 vCPUs (AMD EPYC, Intel Xeon).", "r²SCAN relaxation in our DFT code, 127 runs (163 atoms): 131 to 1,026 s each on 16 vCPUs (AMD EPYC, Intel Xeon).", "HSE06 single point in our DFT code, 4 runs (163 atoms): 568 to 912 s each on 16 vCPUs (AMD EPYC, Intel Xeon)."]}